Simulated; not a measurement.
{"formula": "Y5PtBi2", "space_group": "Pnma", "property": "relaxed structure and formation energy", "method": {"name": "r²SCAN+rVV10", "program": "our DFT code", "known_error": "On compounds with a large volume per atom in our tests, it missed measured formation enthalpies by 0.06 eV per atom and volumes by 1.7% on average. Its competing phases and elements may have used one too. Put on one zero, their energies agreed within 0.13 meV per atom in nine of ten, but about one magnetic run in fifty ended in another state."}, "notes": ["A learned potential took the relaxation's first steps, and DFT finished it. No distortion of lower symmetry was looked for, except any that an order of spins or orbitals brings, so the crystal may be unstable against one.", "The values with spin–orbit coupling rest on a further run, with no atom moved and the spins started along c. All the others leave it out. In our tests on six compounds, our DFT code and VASP differed by 0.01 eV per atom on average in the coupling's effect on the formation energy.", "The hull is built from a list of measured and predicted phases of these elements, in the same method. Most of those were relaxed by a learned potential and then loosely by DFT, which in a few left the potential's cell as it was.", "In our tests the cohesive energies of 22 transition metals missed by 0.4 eV per atom on average, and a compound carries its elements' errors in proportion.", "Without spin–orbit coupling, which lowers free atoms of Tl, Pb, Bi and Po, the cohesive energy is too high.", "The states at the Fermi level are averaged over about 0.1 eV.", "A label such as Y1 counts that element's sites, in the structure's order.", "Our list of phases has no other structure of this formula, so none was compared."], "caution": "Some of these results are doubtful; see the notes after them.", "structure": {"cell": {"a": 12.409, "b": 8.947, "c": 8.076}, "sites": [["Y", "4c", -0.0008, 0.25, 0.0493], ["Y", "4c", 0.2091, 0.25, 0.3342], ["Y", "4c", 0.3074, 0.25, 0.8671], ["Y", "8d", 0.0692, 0.0444, 0.6781], ["Pt", "4c", 0.4888, 0.25, 0.0781], ["Bi", "8d", 0.1734, 0.5077, 0.0625]], "relaxed_in": "r²SCAN+rVV10", "before_relaxation": {"source": "a calculated one from the Materials Cloud three-dimensional crystals database, as copied in the data set Massive Atomic Diversity", "space_group": "Pnma", "cell": {"a": 12.215, "b": 8.956, "c": 7.958}, "sites": [["Y", "4c", 0.0003, 0.25, 0.0479], ["Y", "4c", 0.211, 0.25, 0.3356], ["Y", "4c", 0.3012, 0.25, 0.8717], ["Y", "8d", 0.0669, 0.0461, 0.6791], ["Pt", "4c", 0.4872, 0.25, 0.0789], ["Bi", "8d", 0.1726, 0.5099, 0.0683]]}}, "values": {"formation_energy_eV_per_atom": -0.982, "energy_above_hull_meV_per_atom": 0, "cohesive_energy_eV_per_atom": 5.1, "band_gap_eV": 0.0, "states_at_fermi_level_per_eV_per_atom": 0.48, "unenhanced_sommerfeld_coefficient_mJ_per_K2_per_mol_of_atoms": 1.14, "density_g_per_cm3": 7.83, "volume_Å3_per_atom": 28.02, "magnetic_order": "ferromagnetic", "kind_of_order_is_decided_in_this_method": false, "net_moment_μB_per_formula_unit": 1.16, "formation_energy_with_spin_orbit_eV_per_atom": -0.964, "band_gap_with_spin_orbit_eV": 0.0, "states_at_fermi_level_with_spin_orbit_per_eV_per_atom": 0.51, "dimensions_of_bonding": 3, "is_polar": false, "nearest_neighbours_Å": {"Y–Pt": 2.82, "Y–Bi": 3.16}, "neighbours": {"Y1": "1 Pt at 3.01 Å, 4 Bi (2 at 3.16 and 2 at 3.18 Å) and 6 Y at 3.48 to 3.72 Å", "Y2": "1 Pt at 2.82 Å, 4 Bi (2 at 3.20 and 2 at 3.21 Å) and 4 Y (1 at 3.48, 1 at 3.72 and 2 at 3.76 Å)", "Y3": "1 Pt at 2.82 Å and 4 Bi (2 at 3.25 and 2 at 3.29 Å)", "Y4": "2 Pt at 2.85 and 2.94 Å (107° apart), 3 Bi (1 at 3.34, 1 at 3.40 and 1 at 3.68 Å) and 7 Y at 3.44 to 3.80 Å", "Pt": "7 Y at 2.82 to 3.01 Å", "Bi": "9 Y at 3.16 to 3.68 Å"}, "lowest_mixture_of_other_formulas": [{"formula": "Y5Bi3", "space_group": "Pnma", "share_of_atoms": 0.5, "formation_energy_eV_per_atom": -0.889, "structure_is_from": "the Materials Project"}, {"formula": "Y5Pt2Bi", "space_group": "I4/mcm", "share_of_atoms": 0.5, "formation_energy_eV_per_atom": -1.017, "structure_is_from": "the Materials Project"}], "energy_above_that_mixture_meV_per_atom": -29}, "notes_on_the_results": {"notes": ["The formation energy is relative to hcp Y (ferromagnetic in r²SCAN+rVV10, unlike the real metal; the moments lower it by about 40 meV per atom), fcc Pt and rhombohedral Bi.", "The relaxed crystal is itself among the listed phases, one built by analogy with a form of Ho₅PdBi₂.", "The magnetic order is undecided, since a rougher run with opposed spins, which are slight within the atomic spheres, ended near or below parallel spins and wasn't followed up. DFT often gives a metal weak moments that the real one lacks, so this one's may not be real."]}, "run_times": {"relaxation_and_ground_state": ["The learned potential PET-MAD, first guess at the structure, which DFT may not use (32 atoms): 14 s on 4 vCPUs (Intel Xeon).", "Our DFT code, r²SCAN+rVV10 single point, 10 runs: from 13 s (32 atoms, 36 k-points, light settings) to 2.2 min (64 atoms, 24 k-points, spin-polarised, light settings) on 16 vCPUs (AMD EPYC), summing to 11 min.", "Our DFT code, r²SCAN+rVV10 relaxation, 2 runs (32 atoms, 54 k-points, 5 steps): 48 s and 3.0 min (spin-polarised) on 16 vCPUs (AMD EPYC).", "Our DFT code, r²SCAN+rVV10 single point (32 atoms, 36 k-points, spin-polarised, light settings): 7.8 min on 16 vCPUs (AMD EPYC).", "Our DFT code, r²SCAN+rVV10 single point with band energies (32 atoms, 96 k-points, bands at 72 k-points, spin-polarised): 3.0 min on 16 vCPUs (AMD EPYC).", "Our DFT code, r²SCAN+rVV10 single point with density of states (32 atoms, 24 k-points, 192-point k-mesh for the density of states, spin-polarised): 81 s on 16 vCPUs (AMD EPYC).", "Our DFT code, r²SCAN+rVV10+SOC single point with density of states (32 atoms, 24 k-points, 192-point k-mesh for the density of states): 39 min on 16 vCPUs (AMD EPYC).", "Together these used 18 vCPU-hours."]}}